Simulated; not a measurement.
{"material": "amorphous B₀.₆Hf₀.₄O₁.₇ on GaN", "family": "amorphous insulators on GaN and silicon carbide", "design": {"channel": "GaN", "host": "B", "guest": "Hf", "share": 0.4, "nitrogen": 0}, "what": "one cell of amorphous B₀.₆Hf₀.₄O₁.₇", "formula": "Hf17B26O73", "method": "Quenched from the melt with the learned potential PET-MAD, which also gave the vibrations, and relaxed with its cell in r²SCAN (our DFT code). The gap with vibrations is from one snapshot, so its difference from the gap at rest is noisy. A gap is at Γ. It passes over one filled level for every 20 anions, and up to as many empty ones that are spread over fewer than ten atoms. The optical permittivity is from r²SCAN in VASP.", "check_against_measurements": {"summary": "Barriers for holes were compared with 18 photoemission values from three groups, mostly of simple oxides on GaN. A change of insulator within one group's values was 0.63 eV off, against 1.03 eV for predicting no change, but among the metal oxides alone it was hardly better than predicting no change. Barriers for electrons failed the same check (1.6 eV off, no better than no change), and oxynitrides, the interface's own dipole and the other properties are unchecked.", "properties": {"barrier for holes": {"bar": "missed, with an error in a change of 0.63 eV, where 0.5 was allowed and predicting no change gives 1.03", "least_change_taken_as_resolved": "0.65 eV"}}, "failed": {"barrier for electrons": "an error in a change of 1.63 eV, against a bar of 0.50 and 1.60 for predicting no change"}}, "known_limit": "Against 12 measured cases on GaN and SiC, ten of this method's conduction edges were within about 0.8 eV, as often high as low. MgO's was about 3 eV too low, and that of an oxide of Al and Ti 1.5 eV too high. So a change in the barrier for electrons between insulators was no better than predicting none.", "caveats": ["By our own rule, a cell is partly crystallised if its cations' strongest Bragg peak is over half a perfect crystal's. Glassy ones have 0.15 to 0.4 of it, and some lie between.", "The hybrid's gaps of these glasses can miss those of real films by about 2 eV either way. Silica's is 9.9 eV against a measured 8.9 (Afanas'ev and Stesmans, 2000), and MgO's barriers on GaN are 2.3 eV for holes and 0.1 for electrons, against a measured 1.2 and 2.8 (Supardan and colleagues, 2019)."], "quench_ps": 14.1, "partly_crystallised": false, "density_g_cm3": 4.667, "optical_permittivity_zz": 2.722, "gap_ev": {"r2scan": 5.24, "hse06": 6.39, "dielectric_dependent_pbe0": 8.191, "dielectric_dependent_pbe0_with_vibrations": 7.835}, "cations": {"B": {"anions_around": 3.0, "median_bond_angstrom": 1.374}, "Hf": {"anions_around": 6.118, "median_bond_angstrom": 2.097}}, "largest_force_left_ev_angstrom": 0.051, "structure_from_learned_potential": {"lattice_angstrom": [[11.721, 0.0, 0.0], [0.0, 11.721, 0.0], [0.0, 0.0, 11.721]], "sites_fractional": [["O", 0.1617, 0.5153, 0.76], ["O", 0.7979, 0.4035, 0.4591], ["O", 0.8325, 0.1227, 0.3986], ["O", 0.6213, 0.138, 0.0405], ["B", 0.3029, 0.7934, 0.6829], ["B", 0.9095, 0.1601, 0.8146], ["B", 0.4667, 0.6373, 0.2605], ["B", 0.3151, 0.0107, 0.5121], ["O", 0.6592, 0.7693, 0.9163], ["O", 0.63, 0.9019, 0.7667], ["O", 0.2348, 0.8663, 0.0254], ["B", 0.6105, 0.8121, 0.0114], ["O", 0.4399, 0.5557, 0.3381], ["O", 0.2196, 0.9883, 0.4438], ["B", 0.6928, 0.5364, 0.0893], ["Hf", 0.9362, 0.1104, 0.2556], ["B", 0.4277, 0.6797, 0.0573], ["O", 0.9776, 0.9539, 0.2798], ["O", 0.0346, 0.6535, 0.4373], ["B", 0.1363, 0.8546, 0.9635], ["O", 0.7149, 0.6415, 0.1359], ["B", 0.9159, 0.1931, 0.0043], ["O", 0.052, 0.2283, 0.2811], ["B", 0.7267, 0.1485, 0.0811], ["O", 0.4077, 0.9461, 0.4945], ["O", 0.9699, 0.2244, 0.9006], ["B", 0.6306, 0.337, 0.2728], ["O", 0.3614, 0.2987, 0.6926], ["O", 0.4016, 0.9674, 0.0817], ["O", 0.2249, 0.0619, 0.0731], ["O", 0.0251, 0.8856, 0.5132], ["O", 0.5802, 0.5076, 0.0693], ["O", 0.0047, 0.6914, 0.6629], ["B", 0.2864, 0.9642, 0.0634], ["O", 0.7054, 0.5813, 0.4353], ["O", 0.5777, 0.3274, 0.1667], ["O", 0.3678, 0.3962, 0.5143], ["O", 0.1518, 0.5515, 0.2994], ["O", 0.134, 0.7609, 0.3092], ["B", 0.1088, 0.6478, 0.3473], ["Hf", 0.083, 0.3846, 0.2314], ["Hf", 0.5331, 0.9164, 0.6324], ["O", 0.401, 0.6381, 0.1625], ["Hf", 0.4608, 0.1323, 0.0854], ["O", 0.8547, 0.2071, 0.729], ["O", 0.2856, 0.0697, 0.6096], ["O", 0.5285, 0.0577, 0.2379], ["O", 0.677, 0.4414, 0.297], ["Hf", 0.2983, 0.4963, 0.4002], ["O", 0.1724, 0.3412, 0.8684], ["Hf", 0.9625, 0.8124, 0.3711], ["B", 0.1723, 0.3917, 0.9779], ["Hf", 0.2738, 0.8228, 0.4046], ["O", 0.395, 0.853, 0.7132], ["O", 0.1667, 0.3097, 0.0609], ["O", 0.27, 0.6892, 0.7283], ["O", 0.3712, 0.8466, 0.2803], ["O", 0.0344, 0.9142, 0.7404], ["Hf", 0.5264, 0.8843, 0.209], ["B", 0.4077, 0.3164, 0.5862], ["O", 0.8358, 0.9873, 0.6156], ["Hf", 0.1408, 0.1592, 0.9687], ["O", 0.1393, 0.4692, 0.5314], ["B", 0.5218, 0.4178, 0.1152], ["O", 0.9102, 0.5944, 0.1557], ["O", 0.2663, 0.3819, 0.2651], ["O", 0.3703, 0.6509, 0.9621], ["O", 0.5515, 0.7155, 0.2831], ["Hf", 0.3483, 0.151, 0.7678], ["O", 0.4055, 0.4139, 0.1161], ["O", 0.8311, 0.7881, 0.4861], ["O", 0.6458, 0.8962, 0.0797], ["B", 0.8888, 0.4886, 0.1061], ["B", 0.0722, 0.384, 0.5763], ["O", 0.0982, 0.3384, 0.6819], ["O", 0.6533, 0.9073, 0.3332], ["B", 0.8191, 0.6616, 0.1872], ["O", 0.2694, 0.6555, 0.4706], ["O", 0.803, 0.2037, 0.0093], ["O", 0.6314, 0.249, 0.3435], ["O", 0.6096, 0.0775, 0.5224], ["B", 0.3459, 0.3384, 0.188], ["B", 0.5366, 0.1457, 0.585], ["Hf", 0.2233, 0.629, 0.8907], ["B", 0.0052, 0.9673, 0.8396], ["B", 0.6965, 0.8216, 0.8175], ["B", 0.7259, 0.4763, 0.3988], ["O", 0.9715, 0.4097, 0.1044], ["O", 0.8289, 0.7391, 0.2725], ["O", 0.0338, 0.1235, 0.5707], ["Hf", 0.1223, 0.9906, 0.6054], ["B", 0.9122, 0.3968, 0.4381], ["O", 0.2251, 0.8262, 0.5991], ["O", 0.0661, 0.9489, 0.9397], ["Hf", 0.6608, 0.0836, 0.3468], ["O", 0.4966, 0.0944, 0.6845], ["O", 0.9877, 0.1403, 0.0779], ["O", 0.3659, 0.2274, 0.1853], ["O", 0.175, 0.5033, 0.9949], ["O", 0.1872, 0.106, 0.8127], ["B", 0.1457, 0.4001, 0.7671], ["Hf", 0.6793, 0.7459, 0.409], ["O", 0.3873, 0.1679, 0.9293], ["O", 0.7811, 0.4644, 0.0641], ["O", 0.5098, 0.7639, 0.0575], ["Hf", 0.871, 0.1368, 0.5709], ["O", 0.7957, 0.787, 0.7695], ["O", 0.1125, 0.7502, 0.923], ["Hf", 0.8964, 0.8255, 0.642], ["Hf", 0.1425, 0.6321, 0.6045], ["O", 0.7666, 0.1138, 0.1879], ["O", 0.5902, 0.7907, 0.5416], ["O", 0.9612, 0.4299, 0.3413], ["O", 0.4981, 0.2485, 0.5481], ["O", 0.9737, 0.3444, 0.5269], ["O", 0.9179, 0.0441, 0.8397]]}, "structure_after_r2scan": {"lattice_angstrom": [[11.614, -0.347, -0.075], [-0.347, 11.897, 0.14], [-0.075, 0.14, 11.557]], "sites_fractional": [["O", 0.1531, 0.5117, 0.7574], ["O", 0.7964, 0.428, 0.4688], ["O", 0.8356, 0.1233, 0.3979], ["O", 0.6159, 0.1585, 0.0439], ["B", 0.3065, 0.7925, 0.6818], ["B", 0.9187, 0.1434, 0.8121], ["B", 0.4652, 0.6424, 0.2566], ["B", 0.324, 0.0121, 0.5095], ["O", 0.6646, 0.7768, 0.9225], ["O", 0.6427, 0.9078, 0.7683], ["O", 0.24, 0.8625, 0.0244], ["B", 0.6112, 0.8241, 0.0103], ["O", 0.4379, 0.5616, 0.3376], ["O", 0.2275, 0.9891, 0.4398], ["B", 0.6854, 0.535, 0.084], ["Hf", 0.9375, 0.1088, 0.2529], ["B", 0.4253, 0.686, 0.0508], ["O", 0.9774, 0.956, 0.2833], ["O", 0.0346, 0.6484, 0.4374], ["B", 0.137, 0.845, 0.9659], ["O", 0.7098, 0.6387, 0.1301], ["B", 0.9245, 0.1773, 0.999], ["O", 0.0472, 0.2344, 0.2824], ["B", 0.7265, 0.152, 0.077], ["O", 0.4163, 0.952, 0.4934], ["O", 0.9844, 0.2076, 0.8963], ["B", 0.6283, 0.3427, 0.2782], ["O", 0.3668, 0.2954, 0.6928], ["O", 0.4037, 0.9791, 0.0807], ["O", 0.2186, 0.049, 0.0843], ["O", 0.0332, 0.8795, 0.5106], ["O", 0.5708, 0.5039, 0.0636], ["O", 0.0043, 0.6858, 0.6646], ["B", 0.2866, 0.9624, 0.0662], ["O", 0.6868, 0.5887, 0.4413], ["O", 0.5633, 0.331, 0.176], ["O", 0.3737, 0.3939, 0.5115], ["O", 0.1499, 0.5539, 0.2973], ["O", 0.1324, 0.7596, 0.3043], ["B", 0.1075, 0.646, 0.3451], ["Hf", 0.0761, 0.3902, 0.229], ["Hf", 0.5419, 0.9233, 0.6341], ["O", 0.4, 0.6379, 0.1561], ["Hf", 0.4566, 0.1461, 0.1014], ["O", 0.8606, 0.1904, 0.7274], ["O", 0.297, 0.0684, 0.6088], ["O", 0.5255, 0.0636, 0.2429], ["O", 0.67, 0.4492, 0.3028], ["Hf", 0.296, 0.4977, 0.4048], ["O", 0.1809, 0.342, 0.8673], ["Hf", 0.9659, 0.8103, 0.3661], ["B", 0.1731, 0.3887, 0.9782], ["Hf", 0.274, 0.8246, 0.4042], ["O", 0.4018, 0.8523, 0.7147], ["O", 0.1636, 0.3072, 0.0632], ["O", 0.2693, 0.6875, 0.7263], ["O", 0.3712, 0.8465, 0.2775], ["O", 0.0404, 0.9076, 0.7401], ["Hf", 0.527, 0.8931, 0.2057], ["B", 0.4135, 0.3149, 0.5844], ["O", 0.8464, 0.9767, 0.6073], ["Hf", 0.1613, 0.1561, 0.9701], ["O", 0.1366, 0.4653, 0.5277], ["B", 0.5097, 0.4174, 0.117], ["O", 0.905, 0.5946, 0.1564], ["O", 0.2592, 0.3842, 0.2716], ["O", 0.3696, 0.6542, 0.9534], ["O", 0.5507, 0.7248, 0.2773], ["Hf", 0.3516, 0.1497, 0.7698], ["O", 0.3926, 0.4082, 0.1151], ["O", 0.8344, 0.7817, 0.4827], ["O", 0.6477, 0.9106, 0.0759], ["B", 0.8816, 0.4909, 0.1045], ["B", 0.0676, 0.3782, 0.5747], ["O", 0.0978, 0.3321, 0.6806], ["O", 0.6552, 0.9159, 0.3333], ["B", 0.8154, 0.6602, 0.1836], ["O", 0.2703, 0.6574, 0.4695], ["O", 0.8098, 0.1859, 0.9966], ["O", 0.6424, 0.2529, 0.3454], ["O", 0.6158, 0.0864, 0.5315], ["B", 0.3328, 0.3357, 0.1955], ["B", 0.5425, 0.1515, 0.5926], ["Hf", 0.2171, 0.6261, 0.8887], ["B", 0.0097, 0.9562, 0.8404], ["B", 0.7022, 0.8241, 0.8189], ["B", 0.7178, 0.4892, 0.4062], ["O", 0.9632, 0.4158, 0.1002], ["O", 0.8273, 0.7382, 0.267], ["O", 0.0466, 0.1195, 0.5643], ["Hf", 0.1293, 0.9891, 0.6033], ["B", 0.904, 0.401, 0.4392], ["O", 0.2297, 0.8259, 0.5966], ["O", 0.0655, 0.9333, 0.9434], ["Hf", 0.6639, 0.09, 0.3511], ["O", 0.5041, 0.0998, 0.6955], ["O", 0.9929, 0.1315, 0.0799], ["O", 0.3516, 0.2266, 0.2008], ["O", 0.1722, 0.4984, 0.9959], ["O", 0.1872, 0.0995, 0.8075], ["B", 0.1453, 0.3967, 0.7658], ["Hf", 0.6758, 0.7521, 0.4105], ["O", 0.3577, 0.1766, 0.9427], ["O", 0.771, 0.4648, 0.0625], ["O", 0.5038, 0.7777, 0.0517], ["Hf", 0.8825, 0.1289, 0.569], ["O", 0.7945, 0.7826, 0.7679], ["O", 0.1109, 0.7407, 0.927], ["Hf", 0.9009, 0.8176, 0.6412], ["Hf", 0.1369, 0.6287, 0.6013], ["O", 0.7651, 0.1198, 0.1872], ["O", 0.5924, 0.8005, 0.5435], ["O", 0.9528, 0.4261, 0.3381], ["O", 0.5029, 0.2496, 0.5493], ["O", 0.9636, 0.34, 0.5271], ["O", 0.9237, 0.0291, 0.8369]]}, "run_times": ["r²SCAN and HSE06 on the channel's crystal in our DFT code (4 atoms): 11 s on 16 vCPUs (Intel Xeon).", "melt, quench and vibrations of the glass with PET-MAD, 6 runs (116 atoms): 936 to 1,379 s each on 4 vCPUs (Intel Xeon).", "r²SCAN relaxation of the glass in our DFT code, 6 runs (116 atoms): 225 to 926 s each on 16 vCPUs (AMD EPYC).", "levels of the glass in our DFT code, once with HSE06 and twice with dielectric-dependent PBE0, 6 runs (116 atoms): 407 to 708 s each on 16 vCPUs (AMD EPYC, Intel Xeon).", "melt and quench of the insulator on the channel with PET-MAD, 10 runs (293 atoms): 593 to 2,355 s each on 16 vCPUs (AMD EPYC, Intel Xeon).", "r²SCAN relaxation of the stack in our DFT code, 10 runs (383 atoms): 440 to 1,163 s each on 16 vCPUs (AMD EPYC, Intel Xeon)."]}